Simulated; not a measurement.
{"formula": "Ba2MnInS5", "space_group": "Cmc2_1", "property": "magnetic ordering temperature, exchange couplings and magnons", "method": {"name": "r²SCAN+rVV10 fit to collinear orders' energies, with a classical Monte Carlo", "program": "The DFT code and UppASD 6.0.2", "known_error": "On insulators in our tests, it came within a quarter of the measured ordering temperature for 8 of 17, and was mostly too high."}, "notes": ["The couplings are from the energies of collinear orders, with the relaxed crystal held. 12 runs were made, in cells of up to 36 atoms. The k-meshes have 24 to 81 points.", "The Curie–Weiss temperature is much rougher than an ordering temperature, and can have the wrong sign where couplings compete.", "A coupling's neighbours are the number of such pairs that an atom of its first site has, on average.", "With the same couplings, quantum spins S would have mean-field and Curie–Weiss temperatures (S + 1)/S times as large as these classical ones.", "For Cr, Mn, Fe and Ni, r²SCAN's couplings are about 1.2 to 2.2 times too strong (judging by Alaei et al., arXiv:2504.15764). Classical spins order too low, which partly hides that in the temperature.", "The remaining notes are on the crystal's structure and ground state.", "Without a U, the gap in r²SCAN+rVV10 of a compound with moments on an open d shell can be several times too narrow.", "r²SCAN+rVV10 can choose the wrong magnetic order, or give one to a crystal that really has none."], "caution": "Some of these results are doubtful; see the notes after them.", "structure": {"cell": {"a": 4.128, "b": 17.627, "c": 12.388}, "sites": [["Ba", "4a", 0, 0.1237, 0], ["Ba", "4a", 0, 0.1251, 0.3666], ["Mn", "4a", 0, 0.4375, 0.2475], ["In", "4a", 0, 0.2061, 0.6683], ["S", "4a", 0, 0.039, 0.6703], ["S", "4a", 0, 0.3063, 0.036], ["S", "4a", 0, 0.3115, 0.3165], ["S", "4a", 0, 0.3466, 0.6825], ["S", "4a", 0, 0.4953, 0.4066]], "relaxed_in": "r²SCAN+rVV10", "starting_structure": "a calculated one from the Alexandria database"}, "values": {"neel_temperature_K": 99, "mean_field_temperature_K": 297, "curie_weiss_temperature_K": -169, "model_keeps_the_order": true, "magnon_bandwidth_meV": 41, "fastest_magnon_speed_km_per_s": 21, "mean_spins_with_what_they_induce_μB": {"Mn": 4.0}, "chief_couplings": [{"pair": "Mn–Mn", "distance_Å": 4.13, "neighbours": 2, "spins": "opposed", "J_meV": -29.4}, {"pair": "Mn–Mn", "distance_Å": 6.57, "neighbours": 2, "spins": "opposed", "J_meV": -1.3}, {"pair": "Mn–Mn", "distance_Å": 7.76, "neighbours": 4, "spins": "parallel", "J_meV": 3.8}, {"pair": "Mn–Mn", "distance_Å": 9.05, "neighbours": 4, "spins": "half opposed", "J_meV": 0.7}]}, "ground_state": {"method": "r²SCAN+rVV10", "program": "dft", "energy_above_hull_meV_per_atom": 83, "magnetic_order": "antiferromagnetic"}, "notes_on_the_results": {"notes": ["They are fitted to E = −Σ J e·e over pairs of unit vectors, so a positive J favours parallel spins. There are 4 couplings, out to 9.1 Å, which take in those of longer bonds. The fit has no separate term for one bond within that reach, at 8.26 Å, so its coupling is either missing or taken in by others. The fit misses the energies by 0.32 meV per spin, where those energies span 75 meV per spin.", "All of one atom's couplings add up to: Mn +76.7 meV. In such a sum each counts as positive where it favours this order. In the model, parallel spins lie 60 meV per spin above this order, with the structure held.", "In the model this order is stable against every small turn, so no spiral, canting or other order lies lower.", "In one direction its order has next to no stiffness, since its layers or chains are hardly coupled or since couplings cancel, and a lone layer or chain of such spins never quite orders. So the Monte Carlo's figure is only an estimate: the temperature at which the order spreads across the finite sample that was simulated, or across one of its layers. Whether and where the real crystal orders would depend on its anisotropy and on quantum fluctuations, which are left out.", "The magnons are from linear spin-wave theory without anisotropy. The long waves' speed in the slowest direction couldn't be settled."]}, "run_times": {"this_property": ["r²SCAN+rVV10 single point, 12 runs (spin-polarised): from 19 s (18 atoms, 81 k-points) to 42 s (36 atoms, 36 k-points) on 16 vCPUs (AMD EPYC), summing to 5.7 min.", "UppASD, classical Heisenberg Monte Carlo temperature scan with the model's ground state and spin waves (4 spins and 24 couplings per cell, supercells of some thousands of spins): 37 s on 16 vCPUs (Intel Xeon).", "Together these used 1.7 vCPU-hours."]}}